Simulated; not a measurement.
{"formula": "Ca2YMoO6", "space_group": "P2_1/c", "property": "effective masses", "method": {"name": "r²SCAN+U without spin–orbit coupling or phonons, as the bare bands' conductivity masses, averaged over each edge's carriers at 300 K", "program": "The DFT code and BoltzTraP2 26.3.1", "known_error": "We have no test on magnets, whose masses depend strongly on the functional and the U."}, "notes": ["A carrier's mass is the harmonic mean over directions.", "The distance to the next band is the least at one k-point, among the states within 0.1 eV of the edge.", "A density-of-states mass is that of one band with both spins which would hold as many carriers.", "The moments are held in their order, which a real crystal may have lost at 300 K. Another order, even of nearly the same energy, can halve or double a heavy mass.", "These masses can depend strongly on the U, and with the same U two codes differed by a quarter in one of our tests. Real carriers in such a crystal may hop as small polarons, which are left out.", "Coordinates of k are in the reciprocal axes of the conventional cell.", "The remaining notes are on the crystal's structure and ground state.", "The gap in r²SCAN+U may be too narrow, but a U on Mo or W can also open a gap in a crystal that is really a metal.", "r²SCAN+U can choose the wrong magnetic order, or give one to a crystal that really has none.", "A U can give moments to a compound with one d electron that really has none, as it does the metal SrVO₃, and VO₂, whose ions really pair."], "caution": "The crystal's structure or ground state is in some doubt; see the notes after the results.", "structure": {"cell": {"a": 5.547, "b": 5.792, "c": 9.839, "beta": 125.08}, "sites": [["Ca", "4e", 0.2385, 0.0566, 0.7499], ["Y", "2a", 0, 0, 0], ["Mo", "2d", 0.5, 0, 0.5], ["O", "4e", 0.1656, 0.1762, 0.4492], ["O", "4e", 0.2564, 0.7099, 0.4354], ["O", "4e", 0.377, 0.0494, 0.2652]], "relaxed_in": "r²SCAN+U (U = 2.7 eV on Mo)", "starting_structure": "a calculated one from the Alexandria database"}, "values": {"electron_mass_mₑ": 1.2, "electron_masses_by_direction_mₑ": {"along b": 0.81, "along a": 0.99, "normal to the ab plane": 4.9}, "electron_density_of_states_mass_mₑ": 0.91, "effective_density_of_conduction_states_at_300_K_per_cm3": 2.2e+19, "conduction_bottom_at": "Γ", "distance_to_the_next_conduction_band_of_its_spin_eV": 0.01, "distance_to_the_conduction_bottom_of_the_other_spin_eV": 0.55, "hole_mass_mₑ": 2.4, "hole_masses_by_direction_mₑ": {"at 15° from c": 1.8, "along b": 2.0, "at 15° from the normal to the bc plane": 5.2}, "hole_density_of_states_mass_mₑ": 1.6, "effective_density_of_valence_states_at_300_K_per_cm3": 5.2e+19, "valence_top_at": "zone-boundary point k = (0.5, 0, −1)", "distance_to_the_next_valence_band_of_its_spin_eV": 0.17, "distance_to_the_valence_top_of_the_other_spin_eV": 1.85}, "ground_state": {"method": "r²SCAN+U", "program": "dft", "energy_above_hull_meV_per_atom": 30, "magnetic_order": "ferromagnetic", "kind_of_order_is_decided_in_this_method": false}, "notes_on_the_results": {"notes": ["The remaining notes are on the crystal's structure and ground state.", "The magnetic order is undecided, since the lowest states are too close to rank with confidence.", "The gap depends on the order: in r²SCAN+U and on the same k-points, another state, with opposed spins and no net moment, has a gap that is 0.39 eV wider."]}, "run_times": {"this_property": ["r²SCAN+U single point with band energies, 5 runs (20 atoms, 160 k-points, spin-polarised): from 33 s (bands at 63 k-points) to 97 s (bands at 288 k-points) on 16 vCPUs (AMD EPYC), summing to 5.8 min.", "BoltzTraP2, band interpolation and Boltzmann transport (20 atoms, 6 bands, 566 irreducible k-points): 7 s on 4 vCPUs (AMD EPYC).", "Together these used 92 vCPU-minutes."]}}